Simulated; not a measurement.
{"step": "Si–H–Si → Si–Si + H on a nearby anion, in a cell of charge +1", "site": "a vacancy of O", "place": "5.9 Å into the amorphous SiO₂ from interface 1, amorphous La₂O₃ under amorphous SiO₂", "stack": "amorphous La₂O₃ on amorphous SiO₂", "series": ["the reactions of one O vacancy (at O179, a vacancy of O) in a stack of amorphous La₂O₃ on amorphous SiO₂, by the reagent", "the step Si–H–Si → Si–Si + H on a nearby anion, in a cell of charge +1, at the O vacancy of amorphous SiO₂ in a stack of amorphous La₂O₃ on amorphous SiO₂, by its depth at interface 1, amorphous La₂O₃ under amorphous SiO₂"], "model": "The clean cell has 195 atoms and is 11.0 × 11.0 Å in the plane. It repeats 13 Å of amorphous La₂O₃ and 13 Å of amorphous SiO₂, with no vacuum. The periodic stack has 13 Å of amorphous La₂O₃ and 13 Å of amorphous SiO₂, with two abrupt interfaces and no hydrogen. Both glasses were melted and quenched together, with walls to keep their cations from mixing, on the learned potential NEP89, and then annealed on the learned potential PET-MAD, while a restraint kept the layers from polarising along the normal. This one was chosen from 8 that r²SCAN relaxed, by their energies, gaps, built-in fields and odd coordinations. r²SCAN aged it by keeping whichever of 280 local disturbances lowered it, and relaxed its atoms and its period at a fixed area. It is one model of many possible local structures.", "method": "Plane-wave PAW DFT in our DFT code, with waves that fade out about a cutoff of 510 eV and end at 561, the one k-point (¼, ¼, ¼) and 0.01 eV of Gaussian smearing. A model of springs sketched routes for this step, with its possible partners and the sides from which they meet. A learned potential followed those, and proposed 4 routes. The meta-GGA r²SCAN took a single point at each one's top, and relaxed the ends of the lowest 3, with all atoms free in a fixed lattice. It ran a climbing-image nudged elastic band of five inner images on 1 of them. The screened hybrid HSE06 then relaxed that route's ends and band again. The values in the double range-separated hybrid HISS are single points on HSE06's structures. A charge's periodic images are removed by this study's own solution of Komsa and Pasquarello's model for layered dielectrics. A band edge is the bulk's in the same functional, lined up by the potential in its layer. Every functional's start, top and end were solved with a search for lower electronic states. This is one step at one site of one model, and another mechanism can be lower. The energies have no vibrations, tunnelling or temperature.", "known_errors": "Against 10 measured activation energies of H₂'s reaction with dangling bonds and of the H's loss, with zero-point terms, HSE06 was 0.35 eV off on average (16% of their size). That missed our marks, but beat predicting no change between like cases. The others' mean misses were: HISS 0.36 eV (17%), r²SCAN 0.39 eV (18%). At the Si and Ge of a channel, its barriers counted from H₂ in the gas were on average 0.33 eV too low (21%), and its energies to free an H atom 0.48 eV too high (18%). Some of the measured barriers count from H₂ dissolved in the oxide, which could move that first error by 0.1 eV (6%) either way. Those are all in Si, SiGe, SiC or SiO₂, and no other material's, passivant's or step's energy was checked. In 162 cases drawn at random, a wider search from another seed found a top over 0.1 eV lower in r²SCAN for 11, by up to 1.05 eV (65% of its barrier). In 124 cases, VASP's r²SCAN barrier on the same structures differed by 0.01 eV on average (0.9%).", "notes": ["In r²SCAN another route's end, with the products placed otherwise, lies 0.45 eV under this one's, so the barrier from there is that much higher."], "conventions": "The reaction energy is the end's less the start's. Each is this route's own local minimum, with the reactants or the products side by side, and their lowest form can lie well under it. Atoms keep their numbers in the clean stack, but for added ones and the site's own H, which follow those, and z runs across the layers. Each near atom is given in one periodic image, so a bond may cross the cell's edge. An IAO charge is an atom's charge in our DFT code's intrinsic atomic orbitals. This thin cell's gap is wider than the bulk's, so it can hold a carrier on atoms that it would leave in a thick layer.", "bonds_in_HSE06": {"broken": ["Si97–H196", "Si103–H196"], "formed": ["Si97–Si103", "O147–H196"]}, "barrier_eV": {"HSE06": 2.33, "HISS": 2.57, "r²SCAN": 2.38}, "reverse_barrier_eV": {"HSE06": 1.25, "HISS": 1.35, "r²SCAN": 1.16}, "reaction_energy_eV": {"HSE06": 1.07, "HISS": 1.21, "r²SCAN": 1.23}, "agreement_of_the_functionals": {"spread_of_the_barrier": "0.24 eV, or 10% of HSE06's barrier", "all_give_the_reaction_energy_one_sign": true}, "paths": {"HSE06": {"distance_along_it_angstrom": [0.0, 0.92, 1.81, 2.56, 3.39, 4.19, 5.0], "uncorrected_energy_eV": [0.0, 0.35, 2.33, 1.27, 1.14, 1.08, 1.06], "lengths_angstrom": {"Si97–Si103": [3.12, 2.99, 2.68, 2.45, 2.43, 2.43, 2.43], "Si97–H196": [1.68, 1.68, 1.7, 2.17, 2.28, 2.31, 2.29], "Si103–H196": [1.67, 1.59, 2.0, 2.6, 3.11, 3.62, 4.01], "O147–H196": [2.46, 2.11, 1.27, 0.97, 0.97, 0.97, 0.97]}}, "r²SCAN": {"distance_along_it_angstrom": [0.0, 0.92, 1.83, 2.71, 3.57, 4.5, 5.41], "uncorrected_energy_eV": [0.0, 0.36, 2.39, 1.39, 1.29, 1.23, 1.22], "lengths_angstrom": {"Si97–Si103": [3.13, 3.01, 2.67, 2.45, 2.44, 2.44, 2.45], "Si97–H196": [1.69, 1.68, 1.71, 2.22, 2.3, 2.31, 2.26], "Si103–H196": [1.67, 1.6, 2.02, 2.73, 3.27, 3.82, 4.2], "O147–H196": [2.48, 2.12, 1.26, 0.98, 0.98, 0.97, 0.97]}}}, "hydrogen's_vibrations_in_r²SCAN": {"moving_atoms_with_all_others_held": ["H196"], "harmonic_modes_per_cm": {"start": [850, 1123, 1625], "top": ["1320i", 778, 1765], "end": [305, 1191, 3545]}, "zero_point_energy_to_add_eV": {"barrier": {"H": -0.065, "D": -0.046}, "reverse_barrier": {"H": -0.155, "D": -0.11}, "reaction_energy": {"H": 0.089, "D": 0.063}}}, "rates": {"about": "Estimates as (kT/h) exp(−barrier/kT), with any zero-point term above, and with no entropy or tunnelling. They are for atoms that already lie as at that end, so the supply of a reactant isn't in them. A barrier under 0.15 eV has none, nor has a path with no top between its ends, or an end that is held or that lies over a dip. The isotope ratio is from the harmonic partition functions of the modes above. An error of 0.1 eV is a factor of 18 at 125 °C, and of 6 at 400 °C.", "forward at 125 °C": {"log10_per_second": {"HSE06": -15.8, "HISS": -18.8, "r²SCAN": -16.4}, "spread_in_decades": 3.0, "rate_over_that_with_D_for_every_moving_H": 1.8}, "forward at 400 °C": {"log10_per_second": {"HSE06": -3.8, "HISS": -5.6, "r²SCAN": -4.2}, "spread_in_decades": 1.8, "rate_over_that_with_D_for_every_moving_H": 1.5}, "reverse at 125 °C": {"log10_per_second": {"HSE06": -0.9, "HISS": -2.2, "r²SCAN": 0.2}, "spread_in_decades": 2.4, "rate_over_that_with_D_for_every_moving_H": 4.4}, "reverse at 400 °C": {"log10_per_second": {"HSE06": 4.9, "HISS": 4.2, "r²SCAN": 5.6}, "spread_in_decades": 1.4, "rate_over_that_with_D_for_every_moving_H": 2.6}}, "electrons_in_HSE06": {"gap of amorphous La₂O₃, eV": 4.72, "start": {"iao_charges": {"H196": -0.24, "Si97": 1.77, "Si103": 1.76, "O147": -0.9}, "localised orbitals over the valence edge of amorphous La₂O₃": [{"eV": 3.68, "spin": "both", "filling": 0.0, "largest_shares": {"H196": 0.28, "Si97": 0.2, "Si103": 0.18, "O90": 0.07}}]}, "top": {"iao_charges": {"H196": 0.24, "Si97": 1.55, "Si103": 1.47, "O147": -0.83}, "localised orbitals over the valence edge of amorphous La₂O₃": [{"eV": 3.74, "spin": "both", "filling": 0.0, "largest_shares": {"Si97": 0.29, "H196": 0.25, "Si103": 0.1, "O90": 0.07}}]}, "end": {"iao_charges": {"H196": 0.46, "Si97": 1.32, "Si103": 1.45, "O147": -0.75}, "localised orbitals over the valence edge of amorphous La₂O₃": [{"eV": -2.15, "spin": "both", "filling": 1.0, "largest_shares": {"Si97": 0.13, "Si103": 0.09, "O77": 0.05, "O135": 0.05}}, {"eV": 4.91, "spin": "both", "filling": 0.0, "largest_shares": {"H196": 0.2, "Si97": 0.1, "O147": 0.06, "O90": 0.06}}]}}, "ends_in_HSE06": {"start": [{"atom": "H196", "bonds_angstrom": {"Si103": 1.666, "Si97": 1.684}, "bond_angles_degrees": [137.0]}, {"atom": "Si97", "bonds_angstrom": {"O147": 1.574, "O163": 1.588, "O90": 1.589, "H196": 1.684}, "bond_angles_degrees": [98.0, 100.4, 109.3, 109.5, 117.7, 119.1]}, {"atom": "Si103", "bonds_angstrom": {"O135": 1.585, "O77": 1.594, "O127": 1.594, "H196": 1.666}, "bond_angles_degrees": [100.7, 102.5, 104.9, 113.2, 115.1, 117.6]}, {"atom": "O147", "bonds_angstrom": {"Si97": 1.574, "Si117": 1.646}, "bond_angles_degrees": [166.1]}], "end": [{"atom": "H196", "bonds_angstrom": {"O147": 0.972}}, {"atom": "Si97", "bonds_angstrom": {"O163": 1.612, "O90": 1.621, "O147": 1.818, "Si103": 2.434}, "bond_angles_degrees": [96.1, 98.9, 106.6, 107.7, 109.1, 136.4]}, {"atom": "Si103", "bonds_angstrom": {"O77": 1.623, "O135": 1.628, "O127": 1.632, "Si97": 2.434}, "bond_angles_degrees": [90.0, 109.9, 110.0, 111.4, 116.6, 117.2]}, {"atom": "O147", "bonds_angstrom": {"H196": 0.972, "Si117": 1.777, "Si97": 1.818}, "bond_angles_degrees": [103.6, 106.6, 149.8]}]}, "near_atoms_in_HSE06_angstrom": {"start": {"H196": [0.35, 0.07, -1.17], "O147": [-1.49, 0.4, 0.43], "Si97": [-1.32, 0.3, -1.13], "Si103": [1.4, -1.21, -1.28], "O127": [1.9, -1.45, 0.21], "Si117": [-1.89, 0.18, 2.01], "O163": [-1.81, -1.04, -1.84], "O135": [0.46, -2.31, -1.92], "O90": [-1.71, 1.55, -2.04], "O67": [-1.4, -1.28, 2.51], "O77": [2.51, -0.67, -2.29], "O155": [-1.24, 1.38, 2.84], "Si116": [-1.16, -2.52, -2.0], "O152": [-1.57, -3.26, -0.65], "O149": [3.47, 0.94, -0.6], "O143": [-3.49, 0.28, 2.15], "Si100": [2.68, -2.62, 1.12], "O129": [1.61, -3.79, 1.2], "Si123": [3.94, -0.03, -1.81], "O162": [-1.12, 0.46, -4.29], "Si113": [-2.15, 1.52, -3.66], "O144": [3.97, -3.07, 0.25], "O165": [0.52, -1.58, -4.7], "O130": [4.91, -1.24, -1.38], "O145": [-3.75, 1.15, -3.73]}, "top, those over 0.1 Å from the start": {"H196": [0.0, 0.0, 0.0], "O147": [-1.14, 0.35, 0.43], "Si97": [-1.13, 0.24, -1.25], "Si103": [1.22, -1.04, -1.2], "O77": [2.31, -0.44, -2.22], "O149": [3.56, 0.91, -0.51], "O143": [-3.39, 0.23, 1.84], "Si123": [3.83, 0.0, -1.82], "O130": [4.7, -1.33, -1.54]}, "end, those over 0.1 Å from the start": {"H196": [-1.25, 1.62, 0.49], "O147": [-1.34, 0.66, 0.43], "Si97": [-0.9, 0.21, -1.28], "Si103": [1.2, -1.02, -1.26], "O127": [1.84, -1.36, 0.2], "O163": [-1.82, -1.04, -1.71], "O90": [-1.5, 1.51, -2.04], "O77": [2.37, -0.51, -2.27], "O143": [-3.47, 0.22, 1.98], "Si100": [2.6, -2.54, 1.07], "O129": [1.52, -3.73, 1.17], "O130": [4.77, -1.3, -1.49], "O145": [-3.7, 1.16, -3.63]}}, "run_times": ["r²SCAN relaxation in our DFT code (195 atoms): 94 s on 16 vCPUs (AMD EPYC).", "r²SCAN single point with a search for lower states in our DFT code, 4 runs (195 atoms): 114 to 383 s each on 16 vCPUs (AMD EPYC, Intel Xeon).", "sketches of the reaction's routes from a model of springs: 5 s on 2 vCPUs (AMD EPYC).", "searches for saddles and their ends with a learned potential, and not DFT (195 atoms): 12 s on one shared H100.", "r²SCAN single point in our DFT code, 4 runs (195 atoms): 34 to 65 s each on 16 vCPUs (AMD EPYC, AMD EPYC 9755, Intel Xeon).", "r²SCAN relaxation of a reaction's end in our DFT code, 6 runs (195 atoms): 60 to 244 s each on 16 vCPUs (AMD EPYC, AMD EPYC 9755, Intel Xeon, Intel Xeon 6975P-C).", "r²SCAN elastic band in our DFT code (195 atoms): 579 s on 16 vCPUs (AMD EPYC).", "HSE06 relaxation in our DFT code (195 atoms): 438 s on 16 vCPUs (AMD EPYC).", "HSE06 single point with a search for lower states in our DFT code (195 atoms): 28 s on one H200.", "HSE06 relaxation of a reaction's end in our DFT code, 2 runs (195 atoms): 426 to 523 s each on 16 vCPUs (AMD EPYC, AMD EPYC 9755).", "HSE06 elastic band in our DFT code (195 atoms): 2,744 s on 32 vCPUs (Intel Xeon).", "HSE06 single point with a search for lower states in our DFT code, 3 runs (195 atoms): 593 to 853 s each on 32 vCPUs (AMD EPYC, Intel Xeon).", "HISS single point with a search for lower states in our DFT code, 3 runs (195 atoms): 472 to 518 s each on 32 vCPUs (AMD EPYC).", "HISS single point with a search for lower states in our DFT code (195 atoms): 43 s on one H200.", "r²SCAN displacements of hydrogen in our DFT code, 3 runs (195 atoms): 140 to 213 s each on 16 vCPUs (AMD EPYC, Intel Xeon)."]}